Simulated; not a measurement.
{"formula": "RhCu5Au6", "space_group": "Immm", "property": "plasma frequency and Fermi velocity", "method": {"name": "r²SCAN", "program": "The DFT code and BoltzTraP2 26.3.1", "known_error": "In our tests on 28 metals, its plasma frequencies missed the measured ones by 13% in the median and were mostly too high, most of all in the magnets Fe and FeSn, at 1.7 and 2.6 times the measured."}, "notes": ["BoltzTraP2 interpolated the bands from 4063 irreducible k-points. The sums over the Fermi surface are at 300 K, without spin–orbit coupling. The plasma frequency is Drude's, unscreened. All electrons are taken to have one mean free path λ, which isn't calculated. Correlations that make electrons heavier are left out."], "values": {"plasma_frequency_eV": 5.57, "rms_fermi_velocity_1e5_m_per_s": 6.5, "resistivity_times_mean_free_path_1e-16_ohm_m2": 11.3, "lowest_plasma_frequency_eV": 5.39, "highest_plasma_frequency_eV": 5.9, "resistivity_times_mean_free_path_along_best_axis_1e-16_ohm_m2": 10.7, "resistivity_times_mean_free_path_along_worst_axis_1e-16_ohm_m2": 12.0}, "structure": {"cell": {"a": 4.086, "b": 7.18, "c": 12.056}, "sites": [["Rh", "2a", 0, 0, 0], ["Cu", "2d", 0.5, 0, 0.5], ["Cu", "4i", 0, 0, 0.3284], ["Cu", "4j", 0.5, 0, 0.1585], ["Au", "4h", 0, 0.2363, 0.5], ["Au", "8l", 0, 0.2594, 0.1686]], "relaxed_in": "r²SCAN", "starting_structure": "a calculated one from the Alexandria database"}, "ground_state": {"method": "r²SCAN", "program": "dft", "energy_above_hull_meV_per_atom": 37, "magnetic_order": "none"}, "notes_on_the_results": {"notes": ["The plasma frequency is 5.90 eV along a, 5.41 along b and 5.39 along c, with a root mean square of 5.57. On their own k-mesh, these sums have 0.41 states per eV and atom at the Fermi level.", "The resistivity times λ is 10.7 × 10⁻¹⁶ Ω m² along a, 11.2 along b and 12.0 along c, with a harmonic mean of 11.3."]}, "run_times": {"this_property": ["r²SCAN single point with band energies, 14 runs (12 atoms, 240 k-points): from 16 s (bands at 93 k-points) to 42 s (bands at 813 k-points) on 16 vCPUs, summing to 6.4 min.", "BoltzTraP2, band interpolation and Boltzmann transport, 4 runs (12 atoms, 6 bands): from 11 s (93 irreducible k-points) to 18 s (1,319 irreducible k-points) on 4 vCPUs (Intel Xeon), summing to 53 s.", "BoltzTraP2, band interpolation and Boltzmann transport (12 atoms, 6 bands, 4,063 irreducible k-points): 50 s on 32 vCPUs (AMD EPYC).", "Together these used 2.2 vCPU-hours."]}}